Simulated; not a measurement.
{"formula": "Ni4GeSi3", "space_group": "P2_1/m", "property": "surface energy and work function", "of": {"face": "(0 0 1)", "terminations": ["Si, with Ni at 0.61 Å, Ni at 1.28 Å, Si at 1.86 Å and Si at 2.79 Å beneath it as cut", "Ge, with Ni at 0.62 Å beneath it as cut"]}, "method": {"name": "r²SCAN on a slab", "program": "dft", "known_error": "In our r²SCAN tests, work functions were 0.2 eV too low on average and up to 0.7 (37 faces of 16 crystals), and five elements' mean surface energies within 21% of measurement; compounds' are untested."}, "notes": ["The slab has no spin, so any moment that Ni would take up at the face is left out.", "The surface stress is rough: in our test on one face of a metal, it went from 0.8 to 1.9 N/m with the mesh and the thickness.", "The slab's two sides differ, so its energy and stress are their means, and any pair of numbers is in the order of the terminations.", "The slab is bare and stoichiometric. A learned potential (PET-OMat) chose its cut and starting positions, from which r²SCAN relaxed it, with its middle held. A reconstruction may have been missed, and no other thickness was tried."], "structure": {"cell": {"a": 5.175, "b": 3.358, "c": 11.275, "beta": 90.07}, "sites": [["Ni", "2e", 0.0057, 0.25, 0.0925], ["Ni", "2e", 0.0125, 0.25, 0.592], ["Ni", "2e", 0.4964, 0.25, 0.6533], ["Ni", "2e", 0.5126, 0.25, 0.1521], ["Ge", "2e", 0.1838, 0.25, 0.2921], ["Si", "2e", 0.183, 0.25, 0.7939], ["Si", "2e", 0.6801, 0.25, 0.9586], ["Si", "2e", 0.6818, 0.25, 0.4604]], "relaxed_in": "r²SCAN", "starting_structure": "an ordered model of a disordered alloy, made by putting other elements into a structure from the Materials Project or the Crystallography Open Database and relaxing it with the learned potential PET-OMat", "slab": {"atoms": 32, "thickness_A": 11.3, "surface_cell": {"a": 5.18, "b": 6.72, "gamma": 90.0}}}, "values": {"mean_surface_energy_J_per_m2": 1.65, "work_function_eV": [4.5, 4.54], "mean_tensile_surface_stress_averaged_over_directions_N_per_m": 0.8, "outer_atoms_move_out_from_slab_middle_A": [{"Si": {"least": -0.53, "greatest": -0.1}}, {"Ge": {"least": -0.05, "greatest": 0.08}}]}, "ground_state": {"method": "r²SCAN", "program": "dft", "energy_above_hull_meV_per_atom": 23, "magnetic_order": "none"}, "notes_on_the_results": {"notes": ["Relaxing doubles the face's cell.", "The cut breaks 11.5 Ge–Si (2.71 Å), 11.5 Ni–Ge (2.32 to 2.43 Å), 11.5 Ni–Ni (2.76 Å) and 11.5 Ni–Si (2.27 to 2.44 Å) bonds per nm², for the two new faces together."]}, "run_times": {"this_property": ["The learned potential PET-OMat, first guess at the structure, which DFT may not use (16 atoms): 12 s on 4 vCPUs (AMD EPYC).", "The learned potential PET-OMat, screening and relaxations of candidate slabs, 3 runs (at most 112 atoms): from 63 s (1 face) to 3.0 min (14 faces) on 16 vCPUs, summing to 5.3 min.", "r²SCAN relaxation in a fixed cell, 5 runs (cell with vacuum): from 28 s (32 atoms, 44 k-points, 5 steps) to 2.9 min (64 atoms, 24 k-points, 8 steps) on 16 vCPUs (AMD EPYC), summing to 6.2 min.", "r²SCAN single point, 8 runs: from 24 s (16 atoms, 1,105 k-points) to 1.8 min (32 atoms, 99 k-points, cell with vacuum) on 16 vCPUs (AMD EPYC), summing to 8.8 min.", "r²SCAN single point (16 atoms, 1,265 k-points): 3.2 min on 4 vCPUs (Intel Xeon 6975P-C).", "Together these used 5.6 vCPU-hours.", "These runs were for 5 cuts of its faces together."]}}